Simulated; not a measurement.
{"formula": "CeAuCd", "space_group": "P-62m", "property": "Bader charges", "method": {"name": "r²SCAN, with Bader's analysis of the density", "program": "our DFT code", "known_error": "In our tests on over 100 crystals, our DFT code's and VASP's mean charges of an element differed by 0.01 e in the median, and by about 0.3 e at most, in perchlorates, where our DFT code's match a calculation with all the electrons."}, "notes": ["Sites are numbered by element in the order of the structure's list, and are given only where an element's atoms differ by 0.05 e or more.", "A Bader charge is not an oxidation state: in a salt it's usually smaller, and in an alloy it also counts how the atoms share the space.", "Our own script averages the atoms' charges, and gives any maximum of the density on a bond between two like atoms of a non-metal or metalloid to those atoms.", "Electrons between the atoms, as in an electride, count as an atom's unless the density has a maximum there.", "The values leave out spin–orbit coupling.", "The remaining notes are on the crystal's structure and ground state.", "r²SCAN leaves the 4f electron of trivalent Ce at the Fermi level, which can make an insulator a metal. A partly filled 4f shell has several states in r²SCAN, and a calculation can end in one that is up to 0.1 eV per atom above the lowest.", "r²SCAN can give a metal moments that are too large, or that the real one lacks, and can choose the wrong order."], "caution": "The crystal's structure or ground state is in some doubt; see the notes after the results.", "structure": {"cell": {"a": 7.917, "c": 4.074}, "sites": [["Ce", "3f", 0.4085, 0, 0], ["Au", "1a", 0, 0, 0], ["Au", "2d", "1/3", "2/3", 0.5], ["Cd", "3g", 0.7467, 0, 0.5]], "relaxed_in": "r²SCAN", "starting_structure": "a measured one from the Crystallography Open Database"}, "values": {"mean_charges_e": {"Ce": 1.49, "Au": -1.35, "Cd": -0.13}, "charges_of_unlike_sites_e": {"Au1": -1.13, "Au2": -1.47}, "mean_basin_volumes_Å3": {"Ce": 22.3, "Au": 28.3, "Cd": 23.1}}, "ground_state": {"method": "r²SCAN", "program": "our DFT code", "energy_above_hull_meV_per_atom": 0, "magnetic_order": "ferromagnetic", "kind_of_order_is_decided_in_this_method": false}, "notes_on_the_results": {"notes": ["The remaining notes are on the crystal's structure and ground state.", "One compound that might be among its lowest competing phases, Ce₆Au₁₁Cd₇ (from our own calculations, space group Cm, with 24 atoms in its primitive cell), went uncalculated, so the energy above the hull may be too low.", "Learned potentials relaxed some other structures of this formula and put them higher, and DFT didn't calculate them, so one may still be lower.", "The magnetic order is undecided, since the lowest states are too close to rank with confidence.", "Spin–orbit coupling takes the ground state's density of states at the Fermi level from 0.85 to 1.56 per eV per atom. So large a change may come from a sharp peak, and is then unreliable."]}, "run_times": {"this_property": ["Our DFT code, r²SCAN single point with Bader charges (9 atoms, 576 k-points, spin-polarised): 1.9 min on 16 vCPUs (AMD EPYC)."]}}